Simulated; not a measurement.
{"formula": "Sr6RhIr", "space_group": "C2/m", "property": "electric field gradients and quadrupole couplings", "method": {"name": "r²SCAN+rVV10", "program": "dft", "known_error": "These runs use's own PAW data, which differ from the ground state's."}, "notes": ["The gradients are for atoms at rest. Vzz is the tensor's principal value of largest size. A coupling is the size of eQVzz/h, for the isotope's tabulated quadrupole moment Q (Stone, IAEA, INDC(NDS)-0833, 2021). A site's number counts its element's sites in the structure's order.", "Spin–orbit coupling is left out, which can move the gradients at and beside Ir. In our tests it moved some heavy elements' by next to nothing, and Bi's in Bi₂Se₃ by over half."], "caution": "Some of these results are doubtful; see the notes after them.", "structure": {"cell": {"a": 7.348, "b": 12.671, "c": 7.344, "beta": 107.07}, "sites": [["Sr", "4i", 0.2501, 0, 0.7479], ["Sr", "8j", 0.2476, 0.3453, 0.7501], ["Rh", "2a", 0, 0, 0], ["Ir", "2d", 0, 0.5, 0.5]], "relaxed_in": "r²SCAN+rVV10", "starting_structure": "a calculated one from the Alexandria database"}, "values": {"sites": {"Sr1": {"Vzz_1e21_V_per_m2": -8.51, "asymmetry": 0.02, "isotope": "87Sr", "quadrupole_coupling_size_MHz": 62.7, "highest_NQR_line_MHz": 10.5}, "Sr2": {"Vzz_1e21_V_per_m2": 3.6, "asymmetry": 0.86, "isotope": "87Sr", "quadrupole_coupling_size_MHz": 26.6, "highest_NQR_line_MHz": 4.15}, "Rh": {"Vzz_1e21_V_per_m2": 0.95, "asymmetry": 0.33}, "Ir": {"Vzz_1e21_V_per_m2": 2.71, "asymmetry": 0.45, "Vzz_axis": "at 42° to its shortest bond (to Sr)", "isotope": "191Ir", "quadrupole_coupling_size_MHz": 53.4, "highest_NQR_line_MHz": 27.6}}}, "ground_state": {"method": "r²SCAN+rVV10", "program": "dft", "energy_above_hull_meV_per_atom": 59, "magnetic_order": null}, "notes_on_the_results": {"notes": ["By Löwdin's projections in the DFT code, Ir's d orbitals hold 8.39 electrons, and dxy + dx²−y² − (dxz + dyz)/2 − dz² is 0.00, with z along the axis of Vzz. These counts move charge from anions to cations, so they compare only between sites with like neighbours, and to about 0.03 electron. A positive imbalance makes Vzz more positive, but uneven p orbitals, which aren't counted, often outweigh it.", "The gradient at Ir is less sure than the known error says.", "At Sr1, Sr2 and Rh, a coarser mesh of k-points may change the gradient by up to a quarter, or by 0.04 × 10²¹ V/m² where it is small.", "Where the asymmetry is near 1, Vzz's sign and axis say little.", "The remaining notes are on the crystal's structure and ground state.", "Another structure of this formula, one from OQMD in space group Amm2, lies 28 meV per atom below the crystal."]}, "run_times": {"this_property": ["r²SCAN+rVV10 single point with electric field gradients (8 atoms, 11×11×11 k-mesh): 85 s on 16 vCPUs (Intel Xeon).", "r²SCAN+rVV10 single point with electric field gradients on a coarser k-mesh as a check (8 atoms, 576 k-points): 2.9 min on 4 vCPUs (Intel Xeon).", "r²SCAN+rVV10 single point (8 atoms, 288 k-points): 15 s on 16 vCPUs (Intel Xeon).", "Together these used 38 vCPU-minutes."]}}